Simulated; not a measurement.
{"formula": "In6S7", "space_group": "P2_1/m", "property": "relaxed structure and formation energy", "method": {"name": "r²SCAN", "program": "dft", "known_error": "On compounds other than oxides and halides in our tests, it missed measured formation enthalpies by 0.06 eV per atom and volumes by 1.6% on average. Its competing phases and elements may have used one too. Put on one zero, their energies agreed within 0.13 meV per atom in nine of ten, but about one magnetic run in fifty ended in another state."}, "notes": ["A learned potential took the relaxation's first steps, and DFT finished it. No distortion of lower symmetry was looked for, except any that an order of spins or orbitals brings, so the crystal may be unstable against one.", "The hull is built from a list of measured and predicted phases of these elements, in the same method. Most of those were relaxed by a learned potential and then loosely by DFT, which in a few left the potential's cell as it was.", "A label such as In1 counts that element's sites, in the structure's order.", "The formation energy is relative to tetragonal In and orthorhombic S₈.", "Our list of phases has no other structure of this formula, so none was compared."], "caution": "Some of these results are doubtful; see the notes after them.", "values": {"formation_energy_eV_per_atom": -0.707, "energy_above_hull_meV_per_atom": 23, "cohesive_energy_eV_per_atom": 3.4, "band_gap_eV": 0.46, "gap_is_direct": true, "least_direct_gap_eV": 0.46, "density_g_per_cm3": 4.98, "volume_Å3_per_atom": 23.43, "magnetic_order": "none", "dimensions_of_bonding": 3, "is_polar": false, "nearest_neighbours_Å": {"In–S": 2.53}, "neighbours": {"In1, In3 and In5": "6 S at 2.53 to 2.80 Å [InS₆ octahedron, uneven bonds, angles 84 to 99°]", "In2": "5 S (1 at 2.54, 2 at 2.58 and 2 at 3.33 Å) and 1 In at 2.78 Å [1 more S at 3.84 Å]", "In4": "7 S at 3.05 to 3.50 Å [1 more S at 3.72 Å]", "In6": "3 S (2 at 2.55 and 1 at 2.62 Å) and 1 In at 2.78 Å [InS₃, with angles of 96 and 100°]", "S1": "3 In (1 at 2.54 and 2 at 2.57 Å)", "S2 and S3": "5 In (3 at 2.54 to 2.63 and 2 at 3.32 to 3.33 Å)", "S4 and S6": "5 In (3 at 2.53 to 2.63 and 2 at 3.05 to 3.10 Å)", "S5": "5 In (4 at 2.62 to 2.69 and 1 at 3.50 Å)", "S7": "5 In (1 at 2.64, 2 at 2.79 and 2 at 2.80 Å)"}, "lowest_mixture_of_other_formulas": [{"formula": "InS", "space_group": "P6_3/mmc", "share_of_atoms": 0.615, "formation_energy_eV_per_atom": -0.707, "structure_is_by_analogy": true}, {"formula": "In2S3", "space_group": "I4_1/amd", "share_of_atoms": 0.385, "formation_energy_eV_per_atom": -0.767, "structure_is_from": "the Materials Project"}], "energy_above_that_mixture_meV_per_atom": 23}, "measured": ["Measured at an unlisted temperature: a = 9.090 Å, b = 3.887 Å, c = 17.192 Å and β = 101.95° (Hogg and Duffin, Acta Crystallographica 23, 111, 1967; COD 2310405). The relaxed volume is 2.5% larger. In the measured cell, the relaxed fractional coordinates put every atom within 0.06 Å of its measured place.", "The measured band gap is 0.93 eV, a direct gap, at an unstated temperature, by optical spectroscopy, taken here to be of the form with space group P2_1/m (Ho et al., Applied Physics Letters, 2012).", "Another published value of the band gap is 0.64 eV, at an unstated temperature, from electrical transport measurements, on a single crystal, taken here to be of the form with space group P2_1/m (Gamal, Crystal Research and Technology, 1997).", "A measured gap includes the effects of vibrations and of spin–orbit coupling, which usually narrow it, and an optical one is lower again by the exciton's binding. Where the gap is indirect, a value that isn't said to be direct or indirect may be the lowest direct gap.", "Measured: band gap 0.75 eV (intrinsic dark conductivity).", "Measured: band gap 0.64 eV (single crystal, electrical conductivity and Hall coefficient against temperature).", "Measured: volume 22.86 Å³/atom (diffraction)."], "structure": {"cell": {"a": 9.168, "b": 3.906, "c": 17.39, "beta": 101.98}, "sites": [["In", "2e", 0.0239, 0.25, 0.1035], ["In", "2e", 0.0711, 0.25, 0.6238], ["In", "2e", 0.327, 0.25, 0.9689], ["In", "2e", 0.4719, 0.25, 0.7768], ["In", "2e", 0.6442, 0.25, 0.4531], ["In", "2e", 0.8172, 0.25, 0.6875], ["S", "2e", 0.1163, 0.25, 0.8485], ["S", "2e", 0.1671, 0.25, 0.4971], ["S", "2e", 0.2381, 0.25, 0.2286], ["S", "2e", 0.537, 0.25, 0.0894], ["S", "2e", 0.5583, 0.25, 0.5898], ["S", "2e", 0.7511, 0.25, 0.324], ["S", "2e", 0.8313, 0.25, 0.9675]], "relaxed_in": "r²SCAN", "before_relaxation": {"source": "a measured one from the Crystallography Open Database", "space_group": "P2_1/m", "cell": {"a": 9.09, "b": 3.887, "c": 17.192, "beta": 101.95}, "sites": [["In", "2e", 0.0213, 0.25, 0.1044], ["In", "2e", 0.0662, 0.25, 0.6214], ["In", "2e", 0.3281, 0.25, 0.9682], ["In", "2e", 0.4704, 0.25, 0.7747], ["In", "2e", 0.6447, 0.25, 0.4535], ["In", "2e", 0.8181, 0.25, 0.6889], ["S", "2e", 0.1174, 0.25, 0.8461], ["S", "2e", 0.1654, 0.25, 0.4947], ["S", "2e", 0.2403, 0.25, 0.2283], ["S", "2e", 0.5359, 0.25, 0.0895], ["S", "2e", 0.5562, 0.25, 0.5906], ["S", "2e", 0.7563, 0.25, 0.3257], ["S", "2e", 0.8311, 0.25, 0.9675]]}}, "notes_on_the_results": {"notes": ["With a gap as narrow as this crystal's, r²SCAN can put the wrong valley lowest, as it does in Ge.", "Through its 3 to 7 S, each In shares faces with 0 to 3 In, edges with 0 to 9 In, and corners with 4 to 11 In.", "The InS in the mixture lies 5 meV per atom below a measured form, which is in space group Pnnm (COD 1540925).", "The relaxed crystal is itself among the listed phases, one from the Materials Project, and the Materials Project or the COD lists a sample in its space group.", "No moments survive from a start with parallel spins.", "The band gap is direct, at the zone-boundary point k = (0, 0, 0.5). Here k is in the reciprocal axes of the conventional cell.", "In r²SCAN, a gap as narrow as this crystal's is often half the real one, or less."]}, "run_times": {"relaxation_and_ground_state": ["The learned potential PET-MAD, first guess at the structure, which DFT may not use (26 atoms): 12 s on 4 vCPUs (Intel Xeon).", "r²SCAN single point (26 atoms, 16 k-points, spin-polarised): 10 s on 16 vCPUs (AMD EPYC).", "r²SCAN relaxation, 2 runs (26 atoms): 17 s (72 k-points, 2 steps) and 21 s (36 k-points, 8 steps) on 16 vCPUs (AMD EPYC).", "r²SCAN single point with band energies, 2 runs (26 atoms, 48 k-points): 13 s (bands at 18 k-points) and 25 s (bands at 81 k-points) on 16 vCPUs (AMD EPYC).", "Together these used 24 vCPU-minutes."]}}